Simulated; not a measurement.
{"formula": "BaIr2In8", "space_group": "C2/m", "property": "Bader charges", "method": {"name": "r²SCAN, with Bader's analysis of the density", "program": "our DFT code", "known_error": "In our tests on over 100 crystals, our DFT code's and VASP's mean charges of an element differed by 0.01 e in the median, and by about 0.3 e at most, in perchlorates, where our DFT code's match a calculation with all the electrons."}, "notes": ["Sites are numbered by element in the order of the structure's list, and are given only where an element's atoms differ by 0.05 e or more.", "A Bader charge is not an oxidation state: in a salt it's usually smaller, and in an alloy it also counts how the atoms share the space.", "Our own script averages the atoms' charges, and gives any maximum of the density on a bond between two like atoms of a non-metal or metalloid to those atoms.", "Electrons between the atoms, as in an electride, count as an atom's unless the density has a maximum there.", "The values leave out spin–orbit coupling."], "values": {"mean_charges_e": {"Ba": 1.16, "Ir": -1.3, "In": 0.18}, "charges_of_unlike_sites_e": {"In1": 0.26, "In2": 0.07, "In3": 0.2}, "mean_basin_volumes_Å3": {"Ba": 28.0, "Ir": 25.4, "In": 24.8}}, "structure": {"cell": {"a": 9.249, "b": 11.631, "c": 5.26, "beta": 101.52}, "sites": [["Ba", "2a", 0, 0, 0], ["Ir", "4h", 0, 0.2895, 0.5], ["In", "4g", 0, 0.2909, 0], ["In", "4i", 0.3923, 0, 0.2365], ["In", "8j", 0.2207, 0.1298, 0.5915]], "relaxed_in": "r²SCAN", "starting_structure": "a calculated one from the Alexandria database"}, "ground_state": {"method": "r²SCAN", "program": "our DFT code", "energy_above_hull_meV_per_atom": 108, "magnetic_order": "none"}, "notes_on_the_results": {"notes": ["The remaining notes are on the crystal's structure and ground state.", "Another structure of this formula, one built by analogy with a form of SrIr₂In₈, in space group Pbam, lies 104 meV per atom below the crystal."]}, "run_times": {"this_property": ["Our DFT code, r²SCAN single point with Bader charges (11 atoms, 360 k-points): 27 s on 16 vCPUs (Intel Xeon)."]}}